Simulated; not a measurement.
{"reaction": "Zn(nacnac)2 → Zn(nacnac) + nacnac", "what": "Loss of nacnac from bis(N,N'-dimethyl-2,4-pentanediiminato)zinc as a radical, in the gas", "ligands": {"nacnac": "N,N'-dimethyl-2,4-pentanediiminato"}, "about": "Each species is calculated as one uncharged molecule in vacuum, in its lowest form found, whatever its form in a real solid, liquid or vapour. Molecules are chosen to fill series, and some have never been made.", "series": ["Loss of nacnac from M(nacnac)2 as a radical, in the gas", "Loss of X from ZnX2 as a radical, in the gas"], "method": {"program": "The DFT code, in Gaussian basis sets, with all electrons and scalar relativity (X2C).", "structures": "Shapes, conformers and spins were searched with the learned potential OrbMol-v2. The lowest few of each spin were then relaxed in PBE0-D3(BJ), which also gave the harmonic vibrations. That used x2c-TZVPPall on C and H, and the energies' basis on other atoms.", "energies": "Single points on those structures, each with a search for lower electronic states, in x2c-TZVPPall (quadruple zeta from K on) with added diffuse functions, and with no counterpoise correction. Open shells are unrestricted, and so is a singlet where that lowers it. Each species has the spin that is lowest in ωB97M-V, which is the main method. ωB97M(2) is a double hybrid.", "thermal_terms": "An ideal gas at 1 bar, of rigid rotors with PBE0-D3(BJ)'s unscaled harmonic vibrations. The entropy of modes under about 100 cm⁻¹ is damped by Grimme's formula. Only one conformer counts, so entropies and free energies of floppy molecules are rough. All the methods share these terms, and the spin–orbit shift.", "charges_and_bond_orders": "Intrinsic charges and spin populations come from the DFT code's own form of intrinsic atomic orbitals, and bond orders are Wiberg–Mayer indices in similar orbitals.", "spin_orbit_coupling": "Only degenerate radicals' first-order lowering is counted, from their PBE0 orbitals, or for a free atom from the DFT code's built-in PBE atom."}, "check_against_measurements": "This reaction counts as unchecked, as the check had too few cases like it. On 36 measured main-group bond enthalpies (nearly all to H, halogens or alkyls, and none of them to Ga or In), ωB97M-V is off by a mean of 10 kJ/mol (3.1%), and passes the marks that were set beforehand.", "check_of_the_search": "Of 139 random reactions that were searched again, with 2.5 times the effort and other random starts, 0 of 263 species and 2 of 32 saddles came out over 4 kJ/mol lower. The largest fall in a barrier was 41 kJ/mol (13%). The reaction enthalpies moved by a mean of 0.1 kJ/mol (0.04%). That leaves out 1 whose repeat hadn't ended.", "products_less_reactants": {"enthalpy_at_298_K_kJ_per_mol": {"ωB97M-V": 403.7, "PBE0-D3(BJ)": 393.0, "r²SCAN-D4": 388.5, "ωB97M(2)": 411.9}, "agreement": "The 4 values agree on its sign. They span 23 kJ/mol, or 6% of ωB97M-V's.", "its_parts_kJ_per_mol": {"ωB97M-V electronic energy": 414.8, "spin–orbit shift": 0.0, "PBE0-D3(BJ) zero-point energy": -11.1, "heating to 298 K": 0.0}, "PBE0-D3(BJ)_entropy_at_298_K_J_per_mol_K": 221, "ωB97M-V_Gibbs_energy_at_1_bar_kJ_per_mol": {"298 K": 338, "500 K": 291, "700 K": 244}, "D3(BJ)_dispersion's_part_of_PBE0's_value_kJ_per_mol": 28.8}, "the_broken_bond_in_PBE0-D3(BJ)": {"ligand": "nacnac", "binds": "by 2 of its 2 possible donor atoms", "distances_Å": {"Zn–N": [1.974, 1.974]}, "sum_of_those_bonds'_orders": 0.49, "ligand's_intrinsic_charge_e": -0.73, "ligand's_Bader_charge_e": -0.61, "electronic_energy_to_part_the_unrelaxed_fragments_kJ_per_mol": 444, "their_relaxation_afterwards_kJ_per_mol": {"the rest": 0, "the ligand": -40}}, "ceilings_on_the_rate": {"method": "A rough ceiling, as no path was searched: the equilibrium constant, times the rate at which the two products would rejoin if every collision of hard spheres 5 Å across did so, and at most kT/h. A barrier to rejoining, a change of spin or the need to line up makes the real rate lower, perhaps by powers of ten. It's the forward rate alone, in the high-pressure limit, so a small molecule at a reactor's pressure can be far slower, and a surface far faster. The rates aren't checked against measurements, and an error of 10 kJ/mol changes one 8-fold at 300 °C. The methods share their entropies, whose error can be tenfold too, and isn't in the spread.", "200 °C": {"log10_of_the_rate_per_s": {"ωB97M-V": -23.1, "PBE0-D3(BJ)": -22.0, "r²SCAN-D4": -21.5, "ωB97M(2)": -24.0}, "spread_across_methods_in_powers_of_ten": 2.6, "in_ωB97M-V": {"set_by": "the products' parting", "ΔH_kJ_per_mol": 402, "log10_of_the_prefactor_of_exp(−ΔH/RT)_per_s": 21.2}}, "300 °C": {"log10_of_the_rate_per_s": {"ωB97M-V": -15.3, "PBE0-D3(BJ)": -14.4, "r²SCAN-D4": -13.9, "ωB97M(2)": -16.1}, "spread_across_methods_in_powers_of_ten": 2.1, "in_ωB97M-V": {"set_by": "the products' parting", "ΔH_kJ_per_mol": 401, "log10_of_the_prefactor_of_exp(−ΔH/RT)_per_s": 21.2}}, "400 °C": {"log10_of_the_rate_per_s": {"ωB97M-V": -9.8, "PBE0-D3(BJ)": -9.0, "r²SCAN-D4": -8.7, "ωB97M(2)": -10.5}, "spread_across_methods_in_powers_of_ten": 1.8, "in_ωB97M-V": {"set_by": "the products' parting", "ΔH_kJ_per_mol": 400, "log10_of_the_prefactor_of_exp(−ΔH/RT)_per_s": 21.2}}}, "species": [{"species": "Zn(nacnac)2", "name": "bis(N,N'-dimethyl-2,4-pentanediiminato)zinc", "formula": "C14H26N4Zn", "spin": "singlet", "starts_relaxed": {"by the learned potential": 32, "by DFT, until clearly higher": 1}, "in_PBE0-D3(BJ)": {"bonds_to_the_centre": [{"ligand": "nacnac", "count": 2, "binds": "by 2 of its 2 possible donor atoms", "distances_Å": {"Zn–N": [1.974, 1.974]}, "sum_of_those_bonds'_orders": 0.49, "ligand's_intrinsic_charge_e": -0.73}], "angles_degrees": {"N–Zn–N": [98, 116]}, "centre's_charge_e": {"intrinsic": 1.46, "Bader": 1.21}, "dipole_moment_D": 0.0, "highest_filled_level_eV": -5.04, "orbital_gap_eV": 4.67, "zero_point_energy_kJ_per_mol": 1016.4, "entropy_at_298_K_J_per_mol_K": 662, "strongest_harmonic_infrared_bands_[cm⁻¹,km/mol]": [[1429, 407], [1555, 1211], [1581, 352], [1630, 704], [2999, 349]], "atoms_Å": "Zn 0.000 0.000 0.000; C -3.488 0.242 2.504; C -2.527 0.384 1.355; N -1.324 -0.140 1.458; C -0.950 -0.838 2.666; C -2.999 1.082 0.231; C -2.349 1.376 -0.979; C -3.145 2.152 -1.992; N -1.116 1.019 -1.270; C -0.553 1.379 -2.550; H -3.078 0.691 3.412; H -4.439 0.719 2.282; H -3.673 -0.811 2.729; H 0.074 -1.197 2.567; H -0.989 -0.195 3.554; H -1.586 -1.708 2.864; H -4.013 1.448 0.309; H -3.242 1.591 -2.924; H -2.647 3.093 -2.240; H -4.142 2.378 -1.620; H 0.468 1.002 -2.608; H -0.511 2.464 -2.703; H -1.110 0.951 -3.392; C 4.147 0.899 0.699; C 2.869 0.208 0.307; N 1.723 0.832 0.485; C 1.715 2.161 1.050; C 2.999 -1.082 -0.232; C 2.007 -1.969 -0.684; C 2.486 -3.293 -1.212; N 0.716 -1.712 -0.673; C -0.212 -2.703 -1.167; H 5.011 0.270 0.496; H 4.265 1.837 0.152; H 4.143 1.151 1.762; H 2.144 2.194 2.059; H 0.685 2.510 1.122; H 2.266 2.884 0.436; H 4.012 -1.448 -0.311; H 2.177 -3.433 -2.250; H 3.570 -3.367 -1.161; H 2.055 -4.119 -0.640; H -1.227 -2.315 -1.079; H -0.045 -2.950 -2.222; H -0.169 -3.641 -0.600"}}, {"species": "Zn(nacnac)", "name": "(N,N'-dimethyl-2,4-pentanediiminato)zinc", "formula": "C7H13N2Zn", "spin": "doublet", "⟨S²⟩_in_ωB97M-V": 0.751, "starts_relaxed": {"by the learned potential": 24, "by DFT, until clearly higher": 1}, "in_PBE0-D3(BJ)": {"bonds_to_the_centre": [{"ligand": "nacnac", "count": 1, "binds": "by 2 of its 2 possible donor atoms", "distances_Å": {"Zn–N": [1.966, 1.966]}, "sum_of_those_bonds'_orders": 0.53, "ligand's_intrinsic_charge_e": -0.82}], "angles_degrees": {"N–Zn–N": [99]}, "centre's_charge_e": {"intrinsic": 0.82, "Bader": 0.56}, "centre's_intrinsic_spin_population": 0.76, "dipole_moment_D": 2.35, "highest_filled_level_eV": -4.39, "orbital_gap_eV": 3.0, "zero_point_energy_kJ_per_mol": 508.8, "entropy_at_298_K_J_per_mol_K": 447, "strongest_harmonic_infrared_bands_[cm⁻¹,km/mol]": [[1424, 213], [1533, 342], [1584, 242], [1620, 302], [3011, 159]], "atoms_Å": "Zn 0.000 0.000 0.000; C -2.754 2.080 -2.539; C -1.866 1.688 -1.392; N -1.178 0.563 -1.470; C -1.297 -0.260 -2.655; C -1.836 2.567 -0.300; C -1.121 2.489 0.904; C -1.323 3.620 1.873; N -0.302 1.505 1.229; C 0.378 1.542 2.505; H -3.258 3.023 -2.341; H -2.177 2.182 -3.461; H -3.512 1.315 -2.724; H -2.322 -0.609 -2.819; H -0.976 0.265 -3.561; H -0.663 -1.138 -2.539; H -2.462 3.442 -0.402; H -2.019 4.356 1.478; H -1.711 3.251 2.826; H -0.376 4.119 2.090; H 1.005 0.655 2.597; H 1.026 2.419 2.608; H -0.320 1.544 3.350"}}, {"species": "nacnac", "name": "the neutral radical of the N,N'-dimethyl-2,4-pentanediiminato ligand", "formula": "C7H13N2", "smiles": "C[N]C(C)=CC(C)=NC", "spin": "doublet", "⟨S²⟩_in_ωB97M-V": 0.799}], "run_times": ["search over shapes, conformers and spins, with the learned potential OrbMol-v2, 3 runs (22 to 45 atoms): 67 to 265 s each on 4 vCPUs (AMD EPYC).", "PBE0-D3(BJ) relaxations and vibrations, in the DFT code (45 atoms): 1,088 s on 16 vCPUs (AMD EPYC).", "single points in four functionals, with PBE0's charges and bond orders, in the DFT code (45 atoms): 537 s on 16 vCPUs (AMD EPYC).", "PBE0-D3(BJ) relaxations and vibrations, in the DFT code, 2 runs (22 to 23 atoms): 94 to 414 s each on 8 vCPUs (AMD EPYC).", "single points in four functionals, with PBE0's charges and bond orders, in the DFT code, 2 runs (22 to 23 atoms): 58 to 220 s each on 8 vCPUs (AMD EPYC).", "PBE0-D3(BJ) single points of the two unrelaxed fragments, in the DFT code (23 atoms): 12 s on 16 vCPUs (AMD EPYC)."]}